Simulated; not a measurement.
{"formula": "NaP15", "space_group": "P-1", "property": "point defect", "of": {"defect": "interstitial H"}, "method": {"name": "HSE06 supercell at one k-point, with the atoms held where r²SCAN+rVV10 left them after a search in PBEsol, and corrected for its size", "program": "VASP 6.6.1, with our DFT code for the band gap and the permittivities, and pydefect 0.10.1 for the correction"}, "notes": ["Charges from +1 to −1 were calculated, in a supercell of 64 atoms whose images lie 9.7 Å apart. There, at one mean-value k-point, away from Γ, VASP relaxed twelve defect structures with PBEsol, and then, with r²SCAN+rVV10, the best at each charge that the defect held. A relaxation stops, often at its first step in the second functional, once it is predicted to gain under 4 meV more in the first or 8 meV in the second, and that gain is counted. One that runs out of steps may have up to 50 meV left. The size correction (after Kumagai and Oba) uses a static permittivity of 7.7 to 11.4 by axis.", "Only its likeliest places were calculated, so a lower one may have been missed. Only the nearest neighbours are listed, so longer bonds may be left out.", "The remaining notes are on the crystal's structure and ground state.", "The gap in r²SCAN+rVV10 is typically 20 to 30% too narrow, by our tests."], "structure": {"cell": {"a": 6.965, "b": 9.101, "c": 11.546, "alpha": 92.58, "beta": 100.03, "gamma": 106.96}, "sites": [["Na", "2i", 0.2109, 0.2113, 0.4985], ["P", "2i", 0.0122, 0.3392, 0.9037], ["P", "2i", 0.0221, 0.4446, 0.3361], ["P", "2i", 0.0193, 0.9013, 0.1614], ["P", "2i", 0.1073, 0.9133, 0.3515], ["P", "2i", 0.1054, 0.758, 0.7959], ["P", "2i", 0.2147, 0.5945, 0.2312], ["P", "2i", 0.2582, 0.4796, 0.6703], ["P", "2i", 0.2859, 0.8635, 0.6662], ["P", "2i", 0.3074, 0.9883, 0.0942], ["P", "2i", 0.3119, 0.4533, 0.8631], ["P", "2i", 0.3382, 0.6885, 0.9326], ["P", "2i", 0.3487, 0.8082, 0.3556], ["P", "2i", 0.3765, 0.2377, 0.1354], ["P", "2i", 0.4656, 0.0804, 0.7726], ["P", "2i", 0.4937, 0.7152, 0.6716]], "relaxed_in": "r²SCAN+rVV10", "starting_structure": "a calculated one from the Materials Project"}, "values": {"host_band_gap_eV": 2.04, "stable_charges": [1, -1], "transition_levels": [{"charges": "+1/-1", "above_valence_band_eV": 1.57, "below_conduction_band_eV": 0.47}]}, "ground_state": {"method": "r²SCAN+rVV10", "program": "our DFT code", "energy_above_hull_meV_per_atom": 0, "magnetic_order": "none"}, "notes_on_the_results": {"notes": ["VASP then ran HSE06 on three of the defect's structures and on the perfect cell, with the atoms held. Those are the states that were stable in r²SCAN or might become so, and the hybrid hasn't tested any other charge. The valence-band top is the perfect cell's highest level, moved by r²SCAN's step from its k-point to the true top, and the gap of 2.0 eV is HSE06's by our DFT code.", "As the Fermi level rises through the gap, the defect's charge goes from +1 to −1. (+1/−1) lies 1.57 eV above the valence-band top and 0.47 eV below the conduction-band bottom. It takes more than one electron at once (negative U), and there the charge 0 lies 0.34 eV higher.", "Counting from the valence-band top, the study from r²SCAN+rVV10's energies, in the same gap, has (+1/−1) at 1.47 eV.", "At a charge of +1, it has 1 P at 1.42 Å. At a charge of −1, it has 1 P at 1.46 Å."], "on_the_method": {"known_error": "This sort of defect wasn't checked systematically, but donors' levels deeper than 0.1 eV were 0.3 eV from measured ones on average, and anion vacancies' 0.5 eV."}}, "run_times": {"this_property": ["Our DFT code, r²SCAN single point, 2 runs (32 atoms): 8 s (18 k-points) and 24 s (72 k-points) on 16 vCPUs (AMD EPYC).", "Our DFT code, r²SCAN single point with band energies, 3 runs (32 atoms, 18 k-points): from 15 s (bands at 30 k-points) to 31 s (bands at 96 k-points) on 16 vCPUs (AMD EPYC), summing to 71 s.", "Our DFT code, HSE06 single point with band energies (32 atoms, 18 k-points, bands at 5 k-points): 4.5 min on 32 vCPUs (Intel Xeon).", "Our DFT code, r²SCAN single point with band energies (32 atoms, 30 k-points, bands at 4 k-points): 16 s on 16 vCPUs (Intel Xeon).", "Our DFT code, r²SCAN DFPT Γ-point phonons, permittivity and Born charges with their ground state (32 atoms, 24 k-points, further k-points of its own for the field's response): 4.3 min on 16 vCPUs (Intel Xeon).", "pydefect, finite-size charge corrections, 14 runs: 2 to 3 s each on 4 vCPUs (AMD EPYC), summing to 34 s.", "Its runs, timed or not, include those on the perfect crystal, and the semilocal search for the defect's structures."]}}